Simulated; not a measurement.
{"formula": "Al2SnO5", "space_group": "Cmcm", "property": "shifts of the vibrations at Γ with pressure", "method": {"name": "harmonic modes at Γ, from force constants by perturbation theory in r²SCAN, in cells with 2% less and more volume, with the shape and atoms relaxed", "program": "The DFT code, with our own scripts for the modes and their slopes", "known_error": "In our tests on 14 insulators without moments, half of 62 measured slopes, all under 10 cm⁻¹ per GPa, were met within 0.4, and nine in ten within 1.1."}, "notes": ["A Grüneisen parameter is −d ln ν/d ln V, and a slope is that times the frequency over the bulk modulus, both at zero pressure and 0 K.", "In our tests, two codes' Grüneisen parameters differed by up to 0.15 for lines above 170 cm⁻¹, and mostly by up to 0.4 for those from 90 to 150, and none under 90 was compared. For a line near 90 cm⁻¹ that pressure softens fast, they were −5.9 and −4.4.", "Polar modes are taken at their transverse frequencies.", "Wavevectors q are in the reciprocal axes of the conventional cell.", "The values leave out spin–orbit coupling.", "The remaining notes are on the crystal's structure and ground state.", "The gap in r²SCAN is typically 20 to 30% too narrow, by our tests."], "caution": "Some of these results are doubtful; see the notes after them.", "values": {"highest_mode_slope_cm-1_per_GPa": 6.2, "highest_mode_gruneisen_parameter": 1.31, "least_gruneisen_parameter_of_modes_from_50_cm-1": -2.18, "modes": [{"frequency_cm-1": 125, "symmetry": "B1u", "allowed_in": "infrared", "gruneisen_parameter": 10.7, "slope_cm-1_per_GPa": 7.2, "kinetic_energy_and_motion": "O 71%, Al 28%; stretches Al–O"}, {"frequency_cm-1": 127, "symmetry": "B1g", "allowed_in": "Raman", "gruneisen_parameter": 0.1, "slope_cm-1_per_GPa": 0.0, "kinetic_energy_and_motion": "Sn 89%"}, {"frequency_cm-1": 146, "symmetry": "Ag", "allowed_in": "Raman", "gruneisen_parameter": 1.5, "slope_cm-1_per_GPa": 1.2, "kinetic_energy_and_motion": "Sn 78%, O 17%"}, {"frequency_cm-1": 161, "symmetry": "Au", "allowed_in": "neither Raman nor infrared", "gruneisen_parameter": -0.2, "slope_cm-1_per_GPa": -0.1, "kinetic_energy_and_motion": "O 61%, Al 39%"}, {"frequency_cm-1": 185, "symmetry": "B3g", "allowed_in": "Raman", "gruneisen_parameter": 3.17, "slope_cm-1_per_GPa": 3.2, "kinetic_energy_and_motion": "Sn 73%, O 21%"}, {"frequency_cm-1": 191, "symmetry": "B2g", "allowed_in": "Raman", "gruneisen_parameter": -2.18, "slope_cm-1_per_GPa": -2.2, "kinetic_energy_and_motion": "O 99%"}, {"frequency_cm-1": 200, "symmetry": "B1u", "allowed_in": "infrared", "gruneisen_parameter": 2.52, "slope_cm-1_per_GPa": 2.7, "kinetic_energy_and_motion": "O 59%, Al 25%, Sn 15%"}, {"frequency_cm-1": 201, "symmetry": "B3u", "allowed_in": "infrared", "gruneisen_parameter": 0.09, "slope_cm-1_per_GPa": 0.1, "kinetic_energy_and_motion": "Sn 45%, O 34%, Al 21%"}, {"frequency_cm-1": 218, "symmetry": "B1g", "allowed_in": "Raman", "gruneisen_parameter": -1.23, "slope_cm-1_per_GPa": -1.4, "kinetic_energy_and_motion": "O 99%"}, {"frequency_cm-1": 238, "symmetry": "B2u", "allowed_in": "infrared", "gruneisen_parameter": 2.78, "slope_cm-1_per_GPa": 3.5, "kinetic_energy_and_motion": "Al 48%, O 36%, Sn 16%"}, {"frequency_cm-1": 271, "symmetry": "B3g", "allowed_in": "Raman", "gruneisen_parameter": 0.67, "slope_cm-1_per_GPa": 1.0, "kinetic_energy_and_motion": "Al 62%, O 38%"}, {"frequency_cm-1": 288, "symmetry": "Ag", "allowed_in": "Raman", "gruneisen_parameter": 1.42, "slope_cm-1_per_GPa": 2.2, "kinetic_energy_and_motion": "Al 69%, O 25%"}, {"frequency_cm-1": 299, "symmetry": "B2u", "allowed_in": "infrared", "gruneisen_parameter": 0.88, "slope_cm-1_per_GPa": 1.4, "kinetic_energy_and_motion": "O 68%, Al 17%"}, {"frequency_cm-1": 324, "symmetry": "Au", "allowed_in": "neither Raman nor infrared", "gruneisen_parameter": -0.1, "slope_cm-1_per_GPa": -0.2, "kinetic_energy_and_motion": "O 63%, Al 37%"}, {"frequency_cm-1": 329, "symmetry": "B3u", "allowed_in": "infrared", "gruneisen_parameter": -0.05, "slope_cm-1_per_GPa": -0.1, "kinetic_energy_and_motion": "O 69%, Al 29%"}, {"frequency_cm-1": 334, "symmetry": "B1g", "allowed_in": "Raman", "gruneisen_parameter": 1.05, "slope_cm-1_per_GPa": 1.9, "kinetic_energy_and_motion": "Al 87%"}, {"frequency_cm-1": 335, "symmetry": "B2g", "allowed_in": "Raman", "gruneisen_parameter": 1.12, "slope_cm-1_per_GPa": 2.0, "kinetic_energy_and_motion": "Al 92%"}, {"frequency_cm-1": 337, "symmetry": "B1u", "allowed_in": "infrared", "gruneisen_parameter": 2.27, "slope_cm-1_per_GPa": 4.1, "kinetic_energy_and_motion": "O 51%, Al 29%, Sn 20%; stretches Al–O"}, {"frequency_cm-1": 394, "symmetry": "B2u", "allowed_in": "infrared", "gruneisen_parameter": 1.29, "slope_cm-1_per_GPa": 2.7, "kinetic_energy_and_motion": "O 52%, Al 30%, Sn 18%"}, {"frequency_cm-1": 394, "symmetry": "Ag", "allowed_in": "Raman", "gruneisen_parameter": 1.3, "slope_cm-1_per_GPa": 2.8, "kinetic_energy_and_motion": "O 89%"}, {"frequency_cm-1": 402, "symmetry": "B3g", "allowed_in": "Raman", "gruneisen_parameter": 1.42, "slope_cm-1_per_GPa": 3.1, "kinetic_energy_and_motion": "O 88%"}, {"frequency_cm-1": 422, "symmetry": "B3g", "allowed_in": "Raman", "gruneisen_parameter": 2.18, "slope_cm-1_per_GPa": 5.0, "kinetic_energy_and_motion": "O 58%, Al 33%; stretches Al–O"}, {"frequency_cm-1": 425, "symmetry": "B1u", "allowed_in": "infrared", "gruneisen_parameter": 1.12, "slope_cm-1_per_GPa": 2.6, "kinetic_energy_and_motion": "Al 50%, O 37%; stretches Al–O"}, {"frequency_cm-1": 429, "symmetry": "Ag", "allowed_in": "Raman", "gruneisen_parameter": 1.38, "slope_cm-1_per_GPa": 3.2, "kinetic_energy_and_motion": "O 87%"}, {"frequency_cm-1": 448, "symmetry": "B2u", "allowed_in": "infrared", "gruneisen_parameter": 1.04, "slope_cm-1_per_GPa": 2.5, "kinetic_energy_and_motion": "O 68%, Al 30%; stretches Al–O"}, {"frequency_cm-1": 487, "symmetry": "B3g", "allowed_in": "Raman", "gruneisen_parameter": 0.92, "slope_cm-1_per_GPa": 2.4, "kinetic_energy_and_motion": "O 74%, Al 23%"}, {"frequency_cm-1": 513, "symmetry": "Ag", "allowed_in": "Raman", "gruneisen_parameter": 0.73, "slope_cm-1_per_GPa": 2.0, "kinetic_energy_and_motion": "O 75%, Al 24%"}, {"frequency_cm-1": 525, "symmetry": "B3g", "allowed_in": "Raman", "gruneisen_parameter": 1.07, "slope_cm-1_per_GPa": 3.0, "kinetic_energy_and_motion": "Al 61%, O 39%"}, {"frequency_cm-1": 537, "symmetry": "B1u", "allowed_in": "infrared", "gruneisen_parameter": 1.03, "slope_cm-1_per_GPa": 3.0, "kinetic_energy_and_motion": "O 94%"}, {"frequency_cm-1": 539, "symmetry": "Ag", "allowed_in": "Raman", "gruneisen_parameter": 0.98, "slope_cm-1_per_GPa": 2.9, "kinetic_energy_and_motion": "Al 67%, O 29%"}, {"frequency_cm-1": 550, "symmetry": "B2u", "allowed_in": "infrared", "gruneisen_parameter": 1.09, "slope_cm-1_per_GPa": 3.2, "kinetic_energy_and_motion": "O 90%"}, {"frequency_cm-1": 566, "symmetry": "B3u", "allowed_in": "infrared", "gruneisen_parameter": 2.48, "slope_cm-1_per_GPa": 7.5, "kinetic_energy_and_motion": "O 70%, Al 28%; stretches Al–O"}, {"frequency_cm-1": 569, "symmetry": "B1u", "allowed_in": "infrared", "gruneisen_parameter": 0.82, "slope_cm-1_per_GPa": 2.5, "kinetic_energy_and_motion": "O 65%, Al 34%; stretches Al–O"}, {"frequency_cm-1": 591, "symmetry": "Au", "allowed_in": "neither Raman nor infrared", "gruneisen_parameter": 2.49, "slope_cm-1_per_GPa": 7.9, "kinetic_energy_and_motion": "O 76%, Al 24%; stretches Al–O"}, {"frequency_cm-1": 600, "symmetry": "B3g", "allowed_in": "Raman", "gruneisen_parameter": 0.74, "slope_cm-1_per_GPa": 2.4, "kinetic_energy_and_motion": "O 87%; stretches Al–O"}, {"frequency_cm-1": 629, "symmetry": "Ag", "allowed_in": "Raman", "gruneisen_parameter": 0.92, "slope_cm-1_per_GPa": 3.1, "kinetic_energy_and_motion": "O 83%, Al 17%; stretches Al–O"}, {"frequency_cm-1": 648, "symmetry": "B1g", "allowed_in": "Raman", "gruneisen_parameter": 1.6, "slope_cm-1_per_GPa": 5.6, "kinetic_energy_and_motion": "O 89%; stretches Al–O"}, {"frequency_cm-1": 699, "symmetry": "B2g", "allowed_in": "Raman", "gruneisen_parameter": 1.81, "slope_cm-1_per_GPa": 6.8, "kinetic_energy_and_motion": "O 93%; stretches Al–O"}, {"frequency_cm-1": 700, "symmetry": "B2u", "allowed_in": "infrared", "gruneisen_parameter": 0.99, "slope_cm-1_per_GPa": 3.7, "kinetic_energy_and_motion": "O 74%, Al 26%; stretches Al–O"}, {"frequency_cm-1": 733, "symmetry": "B3u", "allowed_in": "infrared", "gruneisen_parameter": 1.03, "slope_cm-1_per_GPa": 4.1, "kinetic_energy_and_motion": "O 95%"}, {"frequency_cm-1": 753, "symmetry": "B1u", "allowed_in": "infrared", "gruneisen_parameter": 1.49, "slope_cm-1_per_GPa": 6.0, "kinetic_energy_and_motion": "O 90%; stretches Al–O"}, {"frequency_cm-1": 755, "symmetry": "B1g", "allowed_in": "Raman", "gruneisen_parameter": 1.21, "slope_cm-1_per_GPa": 4.9, "kinetic_energy_and_motion": "O 96%"}, {"frequency_cm-1": 832, "symmetry": "B2u", "allowed_in": "infrared", "gruneisen_parameter": 1.21, "slope_cm-1_per_GPa": 5.4, "kinetic_energy_and_motion": "O 80%, Al 19%; stretches Al–O"}, {"frequency_cm-1": 878, "symmetry": "B3g", "allowed_in": "Raman", "gruneisen_parameter": 1.25, "slope_cm-1_per_GPa": 5.9, "kinetic_energy_and_motion": "O 94%; stretches Al–O"}, {"frequency_cm-1": 880, "symmetry": "Ag", "allowed_in": "Raman", "gruneisen_parameter": 1.31, "slope_cm-1_per_GPa": 6.2, "kinetic_energy_and_motion": "O 96%; stretches Al–O"}], "bulk_modulus_GPa": 186, "percent_change_of_axes_for_1_percent_of_volume": {"a": 0.27, "b": 0.31, "c": 0.41}}, "structure": {"cell": {"a": 3.637, "b": 9.571, "c": 10.057}, "sites": [["Al", "8f", 0, 0.1361, 0.0528], ["Sn", "4c", 0, 0.8133, 0.25], ["O", "4c", 0, 0.2226, 0.25], ["O", "8f", 0, 0.0435, 0.6097], ["O", "8f", 0, 0.3102, 0.5659]], "relaxed_in": "r²SCAN", "starting_structure": "a calculated one from the Alexandria database"}, "ground_state": {"method": "r²SCAN", "program": "dft", "energy_above_hull_meV_per_atom": 98, "magnetic_order": "none"}, "notes_on_the_results": {"notes": ["Its harmonic spectrum, by frozen waves, has a mode of 29i cm⁻¹ at q = (1/2, 0, 0), so the crystal may distort at 0 K, and all of this is for the undistorted structure."]}, "run_times": {"this_property": ["r²SCAN relaxation in a fixed cell, 8 runs (16 atoms, 240 k-points): from 8 s (1 step) to 15 s (4 steps) on 16 vCPUs (AMD EPYC), summing to 95 s.", "r²SCAN DFPT Γ-point phonons with their ground state, 3 runs (16 atoms, 80 k-points): 12 to 18 s each on 16 vCPUs (AMD EPYC), summing to 43 s.", "Together these used 37 vCPU-minutes."]}}